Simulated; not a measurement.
{"formula": "Ca7Ag2Au2", "space_group": "Imm2", "property": "Mössbauer parameters", "of": {"nucleus": "197Au"}, "method": {"name": "r²SCAN", "program": "dft", "known_error": "Those of linear gold(I) were 11 to 38% too small, and those of square-planar gold(III) up to 1.9 mm/s off, most of all where the measured one is near zero."}, "notes": ["Spin–orbit coupling is left out, which can move the gradients at and beside Au. In our tests it moved some heavy elements' by next to nothing, and Bi's in Bi₂Se₃ by over half.", "The line was fitted to shifts from −1.47 to +2.45 mm/s, so one outside that range may be further off."], "caution": "Some of these results are doubtful; see the notes after them.", "values": {"sites": {"Au1": {"isomer_shift_mm_per_s": null, "quadrupole_splitting_mm_per_s": 0.51, "Vzz_1e21_V_per_m2": 4.78, "asymmetry": 0.06, "Vzz_axis": "along a"}, "Au2": {"isomer_shift_mm_per_s": null, "quadrupole_splitting_mm_per_s": -0.21, "Vzz_1e21_V_per_m2": -1.92, "asymmetry": 0.28, "Vzz_axis": "along b"}}}, "structure": {"cell": {"a": 4.25, "b": 15.786, "c": 9.694}, "sites": [["Ca", "2a", 0, 0, 0], ["Ca", "4d", 0, 0.1094, 0.4029], ["Ca", "4d", 0, 0.3176, 0.6177], ["Ca", "4d", 0, 0.3696, 0.2311], ["Ag", "4d", 0, 0.2372, 0.913], ["Au", "2a", 0, 0, 0.6694], ["Au", "2b", 0, 0.5, 0.7313]], "relaxed_in": "r²SCAN", "starting_structure": "a calculated one from the Alexandria database"}, "ground_state": {"method": "r²SCAN", "program": "dft", "energy_above_hull_meV_per_atom": 28, "magnetic_order": "none"}, "notes_on_the_results": {"notes": ["The parameters are for atoms at rest. Velocities are for the γ ray of 77.3 keV. The splitting has the sign of eQVzz, for the ground level's tabulated quadrupole moment Q of +547 mb (Stone, IAEA, INDC(NDS)-0833, 2021). A site's number counts its element's sites in the structure's order.", "At Au1 the isomer shift comes out as +7.87 mm/s.", "At Au1, a coarser mesh of k-points changes the quadrupole splitting by 0.07 mm/s.", "At Au2 the isomer shift comes out as +7.17 mm/s.", "At Au2, a coarser mesh of k-points changes the quadrupole splitting by 0.02 mm/s.", "By Löwdin's projections in the DFT code, Au1's d orbitals hold 9.70 electrons, and dxy + dx²−y² − (dxz + dyz)/2 − dz² is −0.01, with z along the axis of Vzz; Au2's d orbitals hold 9.70 electrons, and dxy + dx²−y² − (dxz + dyz)/2 − dz² is +0.01, with z along the axis of Vzz. These counts move charge from anions to cations, so they compare only between sites with like neighbours, and to about 0.03 electron. A positive imbalance makes Vzz more positive, but uneven p orbitals, which aren't counted, often outweigh it.", "The isomer shift is against a source in Pt, from the density at the nucleus by a straight line that is fitted to the measured shifts of 12 sites. It misses those by nearly a fifth of their range, so the shift isn't given as a value."]}, "run_times": {"this_property": ["r²SCAN single point with electric field gradients (11 atoms, 675 k-points): 4.1 min on 4 vCPUs (Intel Xeon).", "r²SCAN single point with electric field gradients on a coarser k-mesh as a check (11 atoms, 288 k-points): 98 s on 4 vCPUs (Intel Xeon).", "r²SCAN single point (11 atoms, 288 k-points): 67 s on 4 vCPUs (AMD EPYC).", "Together these used 27 vCPU-minutes."]}}